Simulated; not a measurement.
{"formula": "Na3Bi3PaSe8", "space_group": "R-3m", "property": "band gap", "method": {"name": "HSE06, without phonons or spin–orbit coupling", "program": "dft", "known_error": "We have no test on such magnets, and in our tests on four magnetic dioxides of actinides HSE06 missed the measured gap by 0.3 eV on average."}, "notes": ["Whether the gap is direct is judged in the zone of the magnetic cell, which is twice as large as the crystal's primitive cell and folds its bands.", "Spin–orbit coupling, which is left out, may narrow or close this gap.", "In our tests on 266 insulators with bismuth, it took 0.45 eV off the gap in the median, and up to 1.7.", "HSE06 with spin–orbit coupling isn't set up here for magnets.", "The remaining notes are on the crystal's structure and ground state.", "Few compounds of Pa have been made, so a missing competing phase is likelier than usual.", "A partly filled 5f shell has several states in r²SCAN, and a calculation can end in one that is up to 0.1 eV per atom above the lowest, with another gap and another ranking of the magnetic orders.", "r²SCAN puts the filled 5f levels of protactinium too high and the empty ones too low, so the real gap may be much wider than r²SCAN's.", "r²SCAN+rVV10 can choose the wrong magnetic order, or give one to a crystal that really has none."], "caution": "The crystal's structure or ground state is in some doubt; see the notes after the results.", "values": {"band_gap_eV": 1.51, "gap_type": "indirect, but nearly direct", "least_direct_gap_eV": 1.52, "band_gap_with_spin_orbit_eV": null}, "structure": {"cell": {"a": 8.374, "c": 20.841}, "sites": [["Na", "9d", 0.5, 0, 0.5], ["Bi", "9e", 0.5, 0, 0], ["Pa", "3a", 0, 0, 0], ["Se", "6c", 0, 0, 0.2523], ["Se", "18h", 0.1633, 0.8367, 0.0784]], "relaxed_in": "r²SCAN+rVV10", "starting_structure": "a calculated one from the Alexandria database"}, "ground_state": {"method": "r²SCAN+rVV10", "program": "dft", "energy_above_hull_meV_per_atom": 20, "band_gap_eV": 0.33, "band_gap_with_spin_orbit_eV": 0.0, "magnetic_order": "antiferromagnetic", "kind_of_order_is_decided_in_this_method": false}, "notes_on_the_results": {"notes": ["The remaining notes are on the crystal's structure and ground state.", "The ground state's moments on protactinium are the spins alone, without the orbital moments that spin–orbit coupling brings. The real moments on protactinium, and their order, may be quite different, or they may vanish.", "The magnetic order is undecided, since the lowest states are too close to rank with confidence. The spins lie 8.4 Å or more apart and hardly couple, so they would be paramagnetic at all but the lowest temperatures.", "The gap depends on the order: in r²SCAN+rVV10 and on the same k-points, another state, with a net moment of 1.0 μB per formula unit, has a gap that is 0.06 eV narrower."]}, "run_times": {"this_property": ["HSE06 single point with band energies, with its SCF unconverged (30 atoms, 8 k-points, bands at 4 k-points, spin-polarised): 6.4 min on 32 vCPUs (Intel Xeon).", "HSE06 single point with band energies, 2 runs (30 atoms, 8 k-points, bands at 4 k-points, spin-polarised): 17 to 18 min each on 32 vCPUs (Intel Xeon).", "PBEsol+U single point, 2 runs (30 atoms, 4 k-points, spin-polarised): 46 to 58 s each on 4 vCPUs (Intel Xeon).", "PBEsol+U search for the lowest filling of the orbitals (30 atoms, 4 k-points, spin-polarised, light settings): 35 s on 4 vCPUs (Intel Xeon).", "Together these used 22 vCPU-hours."]}}